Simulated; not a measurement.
{"formula": "LuAlSi", "space_group": "Cmcm", "property": "Seebeck coefficient against doping and temperature", "of": {"carriers": "electrons"}, "method": {"name": "Boltzmann equation at a constant relaxation time, on HSE06's bands with spin–orbit coupling, as our own script fitted them to its levels and r²SCAN's", "program": "The DFT code and BoltzTraP2 26.3.1", "known_error": "In our tests on five undoped semimetals at 300 K, it had the wrong sign in two, and missed the measured coefficients by 8 to 79 μV/K, while it gave another, Fe₂VAl, a false gap of about 1 eV. In later tests with the DFT code on ScAs and WSi₂, whose bands overlap by over 1 eV, it had the right signs, and missed their small coefficients by up to 7 μV/K. Our only test on a doped crystal whose bands overlap by over 0.1 eV in r²SCAN was Cu₃SbSe₄, which is really a semiconductor, and there it missed measured coefficients by up to 370 μV/K."}, "notes": ["Each mass is that of one parabolic band with as many electrons and the same conductivity or Seebeck coefficient. Those are of the electrons alone, and count the undoped crystal's own among them. The Seebeck mass is null where no such band was found.", "The values without an axis are for grains of all orientations side by side.", "While one sign of carrier conducts, the coefficient depends on how the relaxation time changes with energy, and not on its length. The second set of values has scattering in proportion to the density of states, which in doped crystals missed measurements by more, nearly always falling short, and sometimes had the wrong sign. Among undoped semimetals it had the measured sign in CoSi, NbP, NbAs, TaAs and ScAs, but on r²SCAN's bands not in Fe₂VAl.", "Doping only moves the Fermi level in the static crystal's bands, which is crude at 10²¹ per cm³. Phonon drag and polarons are left out, and whether the crystal can be so doped or so heated isn't calculated."], "caution": "Some of these results are doubtful; see the notes after them.", "structure": {"cell": {"a": 3.941, "b": 9.996, "c": 5.586}, "sites": [["Lu", "4c", 0, 0.305, 0.25], ["Al", "4a", 0, 0, 0], ["Si", "4c", 0, 0.6019, 0.25]], "relaxed_in": "r²SCAN", "starting_structure": "a calculated one from the Materials Project"}, "values": {"seebeck_coefficient_microvolt_per_K": null}, "ground_state": {"method": "r²SCAN", "program": "dft", "energy_above_hull_meV_per_atom": 0, "magnetic_order": "none"}, "notes_on_the_results": {"notes": ["The interpolation misses further points by about 22 meV, which is more than our check allows. So the figures are only a guide, and aren't counted as this crystal's values.", "The bands are r²SCAN's, corrected by a fit to HSE06's own levels at 85 k-points. Near the edges the fit misses a point that is left out of it by about 18 meV, on average.", "The bands have an overlap of 2.00 eV, against an overlap of 1.70 eV in r²SCAN with spin–orbit coupling. A narrow gap or an overlap can change much with the method, and these results with it.", "Within 0.3 eV of their bottom, the conduction bands have minima at a point near k = (0.41, 0.03, 0.15) (4 valleys). Here k is in the reciprocal axes of the conventional cell. Valleys with a barrier of under 15 meV between them count as one.", "BoltzTraP2 interpolated the bands from 737 k-points that symmetry leaves distinct, and misses further points in and around the overlap by about 22 meV.", "If the real crystal has a gap, even HSE06 may leave it too narrow or closed, since the structure was relaxed without one, which can move the bonds that set it.", "The undoped crystal's own electrons and holes change the coefficient by 10 μV/K or more up to 10²¹ per cm³ at 300 K, up to 10²¹ at 600 K and up to 10²¹ at 900 K, and the second set's often at heavier doping and lower temperature too. Those values, of which some even have their sign reversed, hang on the overlap, and on giving electrons and holes the same relaxation time.", "The undoped values hang on the overlap, and the coefficient above all on the assumption that electrons and holes have the same relaxation time.", "No doping that was calculated gives the coefficient the carriers' own sign, so they have no power factor."]}, "run_times": {"this_property": ["r²SCAN+SOC single point with band energies, 10 runs (6 atoms, 540 k-points): from 10 s (bands at 17 k-points) to 23 s (bands at 130 k-points) on 16 vCPUs (AMD EPYC), summing to 2.8 min.", "Gaussian-process model of a hybrid's correction to the bands, 4 runs: 1 to 2 s each on 4 vCPUs (Intel Xeon), summing to 6 s.", "HSE06+SOC single point with band energies, 3 runs (6 atoms, 48 k-points, light settings): from 41 s to 55 s (both of those: bands at 20 k-points) on 16 vCPUs (AMD EPYC), summing to 2.5 min.", "BoltzTraP2, band interpolation and Boltzmann transport (6 atoms, 10 bands, 737 irreducible k-points): 40 s on 4 vCPUs (Intel Xeon).", "BoltzTraP2, band interpolation and search for valleys (6 atoms, 10 bands, 737 irreducible k-points): 33 s on 4 vCPUs (Intel Xeon).", "Together these used 89 vCPU-minutes."]}}